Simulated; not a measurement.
{"formula": "Rb5NpS6", "space_group": "C2/m", "property": "spin–orbit splittings at the band edges", "method": {"name": "r²SCAN with spin–orbit coupling", "program": "dft", "known_error": "In our tests on 11 semiconductors with no atom heavier than tellurium, r²SCAN's split-off energies were typically 5% under the measured ones (in Carrier and Wei, arXiv:cond-mat/0403409), while its gaps are usually too narrow, and its spin splittings have had only one test against measurement (Sakano et al., arXiv:1205.3005)."}, "notes": ["The bands, and so the gap, were made self-consistent with spin–orbit coupling, with no atom moved.", "The crystal has an inversion, which with time reversal keeps every level twofold, so no band's spins are split.", "Coordinates of k are in the reciprocal axes of the conventional cell.", "The remaining notes are on the crystal's structure and ground state.", "With spin–orbit coupling a gap in r²SCAN+rVV10 is usually too narrow, so it needn't be nearer the real one than the gap without."], "caution": "The crystal's structure or ground state is in some doubt; see the notes after the results.", "values": {"r²SCAN_gap_without_the_coupling_eV": 0.57, "r²SCAN_gap_with_the_coupling_eV": 0.41, "valence_top_at": "zone-boundary point k = (0.5, 0.5, −0.5)", "conduction_bottom_at": "zone-boundary point k = (0, 0, 0.5)", "valence_spin_splitting_meV": 0, "valence_spin_splitting_coefficient_α_eV_Å": 0, "conduction_spin_splitting_meV": 0, "conduction_spin_splitting_coefficient_α_eV_Å": 0}, "structure": {"cell": {"a": 7.913, "b": 13.426, "c": 7.643, "beta": 110.26}, "sites": [["Rb", "2a", 0, 0, 0], ["Rb", "4g", 0, 0.3208, 0], ["Rb", "4h", 0, 0.1637, 0.5], ["Np", "2d", 0, 0.5, 0.5], ["S", "4i", 0.3131, 0, 0.7049], ["S", "8j", 0.1992, 0.3671, 0.7025]], "relaxed_in": "r²SCAN+rVV10", "starting_structure": "a calculated one from the Alexandria database"}, "ground_state": {"method": "r²SCAN+rVV10", "program": "dft", "energy_above_hull_meV_per_atom": 118, "magnetic_order": "none"}, "notes_on_the_results": {"notes": ["Without the coupling, neither edge is a threefold level that lies clear of the other bands, so no split-off energy is given.", "The remaining notes are on the crystal's structure and ground state.", "At its size, the gap in r²SCAN+rVV10 is typically 20 to 40% too narrow, by our tests, and can be under half the real one."]}, "run_times": {"this_property": ["r²SCAN single point (12 atoms, 3×3×3 k-mesh): 19 s on 4 vCPUs (Intel Xeon).", "r²SCAN single point (12 atoms, 5×5×5 k-mesh): 13 s on 16 vCPUs (Intel Xeon).", "r²SCAN single point with band energies (12 atoms, 4×4×4 k-mesh, bands at 96 k-points): 17 s on 16 vCPUs (Intel Xeon).", "r²SCAN single point with band energies (12 atoms, 4×4×4 k-mesh, bands at 24 k-points): 42 s on 4 vCPUs (Intel Xeon).", "r²SCAN+SOC single point with band energies (12 atoms, 36 k-points, with a search for the band edges over many further k-points): 7.1 min on 16 vCPUs (Intel Xeon).", "Together these used 2.1 vCPU-hours."]}}